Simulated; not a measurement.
{"material": "amorphous SiO₂/largely crystalline HfO₂ with an oxide layer of 75% Lu and 25% Ca", "family": "dipole layers between amorphous silica and largely crystalline hafnia", "design": {"dopant": "Ca", "codopant": "Lu", "share": 75}, "added_cations_1e14_per_cm2": {"Ca": 1.81, "Lu": 5.44}, "method": "Learned potentials made this structure. NEP89 quenched the two films, and PET-MAD relaxed them, and then, with every mass set to 25 u, melted the middle of the stack at 5000 K, held it at 3200 K for 4.5 ps, cooled it to 1400 K in 9 ps and then to 100 K, and relaxed it. r²SCAN at 500 eV (PAW, Γ point, dipole correction) then relaxed it for up to 12 steps, towards 0.12 eV/Å. Atoms tagged 0 stayed where the potentials put them, and those tagged 2 moved as one body. The undoped stacks' and crystalline oxides' values were calculated beforehand in the DFT code, with the same PAW files. A threshold shift is the vacuum step of a blank, which is the same stack with a layer of HfO₂, less this stack's.", "check_against_measurements": "This method missed its check: for six elements, differences between mean shifts were 0.32 V off, where 0.25 was allowed and predicting no change gives 0.44. That supports a large change's direction, and not its size. The other quantities are unchecked. No measured shift was compared for Ca. No measured shift was compared for Lu.", "limits": "There is no silicon channel, gate metal or fixed charge, and the layer was put at the interface by hand. The potentials have no explicit long-range electrostatics. PET-MAD's energies favour large dipoles more than r²SCAN's do, so it probably exaggerates differences between layers. The slab's free faces can set its gap. The melt's height is fixed by an assumed volume for each oxide, which the added thickness mostly repeats.", "note": "This is one small glass. Its step scatters from glass to glass by 0.6 to 1.2 V, depending on the layer, so only the mean of many is a prediction. A state's shares are as the DFT code divides it among the atoms, and another division would give other shares.", "zero_of_the_shifts": "The blank only adds HfO₂ to HfO₂, which should shift nothing, yet its vacuum step lies 0.26 ± 0.05 V from that of the stack with no layer, for an unknown cause. So the zero of these shifts is unsure by about that much, and those from the blank were mostly more negative than the measured ones.", "threshold_shift_of_all_cells_V": {"mean": -0.442, "standard_error": 0.078, "cells": 128, "mean_from_the_stack_with_no_layer": -0.178}, "r2SCAN": {"vacuum_step_hafnia_less_silica_eV": 0.263, "slab_gap_eV": 3.891, "highest_filled_state_shares": {"O": 0.95, "Si": 0.0, "Hf": 0.05, "Lu": 0.0, "Ca": 0.0}, "lowest_empty_state_shares": {"O": 0.63, "Si": 0.11, "Hf": 0.13, "Lu": 0.04, "Ca": 0.09}, "threshold_shift_V": -2.092, "largest_force_left_eV_per_angstrom": 0.084, "dopants": {"Ca": {"effective_coordination_number": 3.9, "oxygen_bond_angstrom": 2.299, "share_of_its_oxygens_on_Si": 0.56, "share_of_its_oxygens_on_Hf": 0.56}, "Lu": {"effective_coordination_number": 5.13, "oxygen_bond_angstrom": 2.204, "share_of_its_oxygens_on_Si": 0.36, "share_of_its_oxygens_on_Hf": 0.68}}, "Si_O_Si_bridges": 42, "oxygens_on_one_Si": 12, "O_O_bonds": 0}, "structure_from_the_learned_potentials": {"cell_angstrom": [10.5, 10.5, 29.0], "elements": "O O Si O O Si O O O O Si Si O Si O O Si Si Si O Si O O O Si Si O O O O Si Si O O O O Si O O O O O Si O Si Si O Si O O O O Si O O O O O O O O Si O Si Si Si O O Si O O O O O Hf O O O O O O Hf Hf Hf Hf O Hf Hf O O O O O O O Hf O Hf O O O O O O Hf O Hf Hf O O Hf O Hf O O O O O Hf Hf Hf O O Hf O O O Hf O O O Hf Hf O O Hf O O O O Hf Hf O O Lu Lu Lu Lu O O O O O O O O Lu Ca O O Lu Ca O", "tags": "1001110011011110011100101001010001101000000101000011000101100111111101012112212121111221111122222121122112221122212211111111222211122122121122221111111111111111111", "positions_angstrom": [[0.269, 4.053, 11.758], [4.109, 6.675, 7.438], [1.584, 4.051, 7.962], [0.722, 6.636, 15.103], [6.866, 5.802, 11.569], [1.411, 3.297, 10.918], [2.352, 7.379, 5.685], [8.678, 5.124, 7.579], [3.876, 1.978, 10.099], [8.755, 3.52, 9.7], [1.629, 8.667, 6.406], [8.23, 2.716, 13.729], [0.496, 10.498, 12.654], [1.677, 8.957, 9.594], [6.635, 0.018, 12.28], [1.655, 8.47, 8.032], [7.398, 9.168, 8.495], [9.73, 6.973, 14.518], [6.648, 0.111, 10.67], [2.726, 3.405, 11.911], [3.836, 0.393, 6.263], [2.869, 3.189, 7.494], [4.02, 8.315, 12.624], [0.127, 3.354, 7.797], [3.275, 7.242, 11.649], [7.943, 5.652, 6.215], [7.91, 9.407, 5.395], [0.308, 9.689, 10.094], [6.96, 10.434, 7.574], [2.132, 7.762, 10.574], [5.672, 6.67, 7.858], [6.789, 10.482, 5.954], [5.194, 10.15, 5.713], [2.734, 10.125, 9.844], [9.416, 8.552, 14.507], [5.534, 3.272, 6.62], [0.247, 0.452, 11.163], [0.074, 8.82, 5.918], [6.182, 8.06, 8.554], [6.534, 6.389, 6.527], [7.602, 4.289, 5.342], [2.514, 9.981, 6.011], [3.943, 3.288, 6.264], [5.235, 10.234, 10.04], [9.007, 8.393, 6.12], [5.81, 0.965, 13.315], [3.984, 0.674, 7.869], [2.973, 6.073, 6.432], [8.116, 2.613, 7.245], [3.692, 1.853, 5.51], [1.126, 1.74, 10.612], [1.705, 4.185, 9.58], [9.042, 3.619, 8.093], [3.614, 4.779, 5.61], [7.008, 1.477, 5.309], [4.436, 6.56, 10.701], [8.846, 6.849, 5.568], [2.502, 6.199, 12.565], [9.251, 1.102, 10.984], [8.65, 8.45, 7.719], [5.913, 5.393, 8.826], [3.964, 0.525, 9.446], [6.924, 1.661, 10.234], [8.288, 2.336, 10.758], [4.177, 2.87, 11.399], [5.621, 5.492, 10.508], [8.042, 3.139, 12.142], [7.974, 4.132, 14.449], [7.038, 2.917, 6.079], [7.718, 9.583, 10.012], [1.665, 5.462, 7.184], [4.842, 1.977, 12.556], [0.415, 6.058, 23.684], [7.19, 2.766, 17.278], [3.214, 4.315, 19.43], [8.055, 7.8, 21.676], [5.335, 0.804, 21.871], [8.589, 0.007, 16.232], [8.1, 2.548, 23.63], [10.038, 3.848, 17.069], [0.41, 2.558, 23.689], [4.652, 8.573, 14.493], [2.556, 7.917, 19.521], [5.329, 9.252, 18.326], [2.539, 0.213, 16.443], [0.408, 9.561, 23.691], [6.807, 4.299, 23.257], [4.136, 4.94, 15.626], [9.173, 9.385, 20.043], [5.858, 9.151, 16.335], [9.199, 8.196, 17.749], [6.397, 7.537, 14.247], [8.055, 4.297, 21.672], [8.099, 9.544, 23.636], [5.334, 4.304, 21.867], [1.557, 7.81, 23.262], [0.085, 0.806, 21.873], [1.949, 7.661, 16.417], [2.805, 7.815, 21.675], [4.092, 2.606, 20.0], [1.464, 1.359, 17.965], [8.055, 0.796, 21.677], [5.334, 7.807, 21.869], [9.254, 2.668, 19.952], [7.91, 4.471, 16.64], [0.082, 7.809, 21.875], [4.219, 2.555, 22.156], [6.806, 7.8, 23.26], [4.111, 0.595, 17.601], [4.94, 4.821, 13.783], [1.555, 0.809, 23.265], [8.104, 6.044, 23.63], [9.47, 2.553, 22.159], [3.47, 4.004, 17.417], [5.658, 2.552, 23.684], [2.851, 9.56, 23.635], [6.121, 5.23, 16.018], [1.341, 3.93, 18.958], [9.838, 4.358, 19.179], [8.402, 7.598, 19.462], [1.43, 3.184, 16.847], [0.887, 9.475, 16.589], [2.201, 4.225, 15.221], [6.68, 5.658, 13.814], [2.806, 4.307, 21.671], [2.856, 6.059, 23.626], [2.853, 2.562, 23.633], [9.472, 6.053, 22.158], [6.549, 7.796, 18.809], [8.189, 5.326, 18.369], [1.429, 9.558, 19.452], [9.468, 9.556, 22.162], [6.804, 0.799, 23.262], [4.1, 9.476, 20.018], [5.662, 6.053, 23.681], [4.223, 6.056, 22.153], [3.792, 6.132, 19.955], [0.084, 4.304, 21.873], [3.674, 6.832, 15.538], [1.554, 6.814, 18.162], [1.56, 4.306, 23.26], [4.218, 9.556, 22.16], [5.657, 9.552, 23.688], [2.805, 0.813, 21.678], [7.873, 8.395, 16.1], [10.307, 0.123, 14.647], [6.674, 0.9, 16.464], [10.143, 10.086, 18.309], [5.166, 4.01, 10.911], [9.703, 6.165, 13.119], [3.424, 8.476, 17.741], [9.734, 6.146, 20.115], [9.564, 2.032, 14.147], [6.659, 0.218, 18.49], [1.557, 1.596, 15.46], [6.929, 1.787, 14.189], [1.212, 5.017, 13.482], [9.129, 5.497, 11.137], [8.545, 6.352, 15.478], [5.073, 0.115, 14.434], [2.882, 0.768, 19.514], [7.092, 1.95, 19.747], [2.853, 9.206, 15.157]]}, "structure_after_r2SCAN": {"cell_angstrom": [10.5, 10.5, 29.0], "elements": "O O Si O O Si O O O O Si Si O Si O O Si Si Si O Si O O O Si Si O O O O Si Si O O O O Si O O O O O Si O Si Si O Si O O O O Si O O O O O O O O Si O Si Si Si O O Si O O O O O Hf O O O O O O Hf Hf Hf Hf O Hf Hf O O O O O O O Hf O Hf O O O O O O Hf O Hf Hf O O Hf O Hf O O O O O Hf Hf Hf O O Hf O O O Hf O O O Hf Hf O O Hf O O O O Hf Hf O O Lu Lu Lu Lu O O O O O O O O Lu Ca O O Lu Ca O", "tags": "1001110011011110011100101001010001101000000101000011000101100111111101012112212121111221111122222121122112221122212211111111222211122122121122221111111111111111111", "positions_angstrom": [[0.189, 4.121, 11.707], [4.109, 6.675, 7.438], [1.584, 4.051, 7.962], [0.644, 6.835, 14.967], [6.792, 5.872, 11.536], [1.329, 3.344, 10.891], [2.352, 7.379, 5.685], [8.678, 5.124, 7.579], [3.826, 2.032, 10.054], [8.732, 3.517, 9.676], [1.629, 8.667, 6.406], [8.154, 2.842, 13.646], [0.498, 10.564, 12.579], [1.623, 9.011, 9.577], [6.6, 0.117, 12.265], [1.655, 8.47, 8.032], [7.398, 9.168, 8.495], [9.651, 7.148, 14.375], [6.589, 0.142, 10.651], [2.63, 3.41, 11.891], [3.836, 0.393, 6.263], [2.869, 3.189, 7.494], [3.968, 8.419, 12.542], [0.127, 3.354, 7.797], [3.249, 7.32, 11.592], [7.943, 5.652, 6.215], [7.91, 9.407, 5.395], [0.235, 9.745, 10.019], [6.96, 10.434, 7.574], [2.071, 7.829, 10.559], [5.672, 6.67, 7.858], [6.789, 10.482, 5.954], [5.194, 10.15, 5.713], [2.651, 10.204, 9.817], [9.32, 8.722, 14.365], [5.534, 3.272, 6.62], [0.185, 0.503, 11.101], [0.074, 8.82, 5.918], [6.182, 8.06, 8.554], [6.534, 6.389, 6.527], [7.602, 4.289, 5.342], [2.514, 9.981, 6.011], [3.943, 3.288, 6.264], [5.161, 10.25, 10.067], [9.007, 8.393, 6.12], [5.754, 1.081, 13.268], [3.984, 0.674, 7.869], [2.973, 6.073, 6.432], [8.116, 2.613, 7.245], [3.692, 1.853, 5.51], [1.011, 1.809, 10.516], [1.698, 4.227, 9.567], [9.042, 3.619, 8.093], [3.614, 4.779, 5.61], [7.008, 1.477, 5.309], [4.4, 6.665, 10.608], [8.846, 6.849, 5.568], [2.527, 6.232, 12.497], [9.168, 1.115, 10.971], [8.65, 8.45, 7.719], [5.913, 5.393, 8.826], [3.916, 0.562, 9.449], [6.866, 1.675, 10.147], [8.214, 2.346, 10.711], [4.087, 2.939, 11.354], [5.559, 5.558, 10.489], [7.931, 3.2, 12.049], [7.952, 4.274, 14.334], [7.038, 2.917, 6.079], [7.662, 9.602, 10.013], [1.665, 5.462, 7.184], [4.787, 2.065, 12.49], [0.293, 6.338, 23.543], [7.12, 2.934, 17.156], [3.114, 4.584, 19.318], [7.934, 8.079, 21.534], [5.213, 1.083, 21.729], [8.49, 0.176, 16.111], [7.978, 2.827, 23.489], [9.965, 4.053, 16.939], [0.288, 2.838, 23.548], [4.57, 8.709, 14.426], [2.438, 8.179, 19.395], [5.234, 9.437, 18.212], [2.493, 0.412, 16.297], [0.286, 9.84, 23.549], [6.686, 4.578, 23.116], [4.061, 5.132, 15.53], [9.052, 9.667, 19.892], [5.761, 9.293, 16.231], [9.132, 8.4, 17.631], [6.326, 7.709, 14.141], [7.934, 4.576, 21.531], [7.978, 9.824, 23.495], [5.213, 4.583, 21.726], [1.436, 8.089, 23.12], [-0.037, 1.086, 21.732], [1.848, 7.878, 16.295], [2.683, 8.094, 21.533], [3.98, 2.871, 19.859], [1.395, 1.577, 17.814], [7.933, 1.075, 21.536], [5.213, 8.086, 21.728], [9.162, 2.921, 19.81], [7.876, 4.627, 16.537], [-0.039, 8.088, 21.733], [4.098, 2.834, 22.015], [6.684, 8.079, 23.119], [4.067, 0.839, 17.438], [4.874, 4.961, 13.704], [1.434, 1.088, 23.123], [7.983, 6.323, 23.489], [9.349, 2.833, 22.018], [3.389, 4.218, 17.309], [5.537, 2.832, 23.543], [2.729, 9.84, 23.494], [6.071, 5.401, 15.895], [1.255, 4.154, 18.831], [9.758, 4.612, 19.071], [8.307, 7.867, 19.351], [1.366, 3.394, 16.749], [0.796, 9.689, 16.438], [2.136, 4.422, 15.118], [6.608, 5.814, 13.793], [2.684, 4.586, 21.53], [2.734, 6.338, 23.484], [2.731, 2.841, 23.492], [9.351, 6.332, 22.017], [6.462, 7.989, 18.669], [8.091, 5.502, 18.242], [1.324, 9.817, 19.313], [9.347, 9.835, 22.021], [6.682, 1.078, 23.12], [3.993, 9.725, 19.873], [5.54, 6.332, 23.54], [4.101, 6.335, 22.012], [3.683, 6.411, 19.819], [-0.037, 4.583, 21.732], [3.609, 7.029, 15.465], [1.47, 7.032, 18.039], [1.438, 4.586, 23.118], [4.096, 9.836, 22.019], [5.536, 9.831, 23.547], [2.684, 1.092, 21.537], [7.788, 8.564, 16.001], [10.256, 0.246, 14.566], [6.553, 1.07, 16.376], [10.042, 10.324, 18.158], [5.044, 4.1, 10.877], [9.654, 6.327, 12.984], [3.295, 8.754, 17.597], [9.629, 6.415, 19.971], [9.486, 2.124, 13.998], [6.563, 0.396, 18.391], [1.506, 1.792, 15.324], [6.843, 1.947, 14.131], [1.119, 5.172, 13.403], [8.994, 5.477, 11.114], [8.466, 6.517, 15.331], [4.982, 0.268, 14.382], [2.804, 1.024, 19.37], [7.0, 2.163, 19.617], [2.755, 9.392, 15.012]]}, "run_times": ["melt and quench of 2 cells with the learned potential PET-MAD, 64 runs (163 atoms): 2,431 to 6,362 s each on 4 vCPUs (AMD EPYC, Intel Xeon).", "r²SCAN relaxation, 128 runs (163 atoms): 152 to 1,458 s each on 16 vCPUs (AMD EPYC, Intel Xeon).", "HSE06 single point, 4 runs (163 atoms): 861 to 1,273 s each on 16 vCPUs (AMD EPYC, Intel Xeon)."]}